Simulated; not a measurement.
{"formula": "NaAgZrTe3", "space_group": "P2_1/m", "property": "spin–orbit splittings at the band edges", "method": {"name": "r²SCAN with spin–orbit coupling", "program": "dft", "known_error": "In our tests on 11 semiconductors with no atom heavier than tellurium, r²SCAN's split-off energies were typically 5% under the measured ones (in Carrier and Wei, arXiv:cond-mat/0403409), while its gaps are usually too narrow, and its spin splittings have had only one test against measurement (Sakano et al., arXiv:1205.3005)."}, "notes": ["The bands, and so the gap, were made self-consistent with spin–orbit coupling, with no atom moved.", "The crystal has an inversion, which with time reversal keeps every level twofold, so no band's spins are split.", "Coordinates of k are in the reciprocal axes of the conventional cell.", "The remaining notes are on the crystal's structure and ground state.", "The ground state's two gaps alone don't show whether spin–orbit coupling has inverted the bands.", "r²SCAN+rVV10 puts Cu's and Ag's filled d levels too high, so such a compound's gap is typically 0.6 to 1.1 eV too narrow, and can close.", "With spin–orbit coupling a gap in r²SCAN+rVV10 is usually too narrow, unless the bands are inverted, so it needn't be nearer the real one than the gap without."], "caution": "Some of these results are doubtful; see the notes after them.", "values": {"r²SCAN_gap_without_the_coupling_eV": 0.22, "r²SCAN_gap_with_the_coupling_eV": 0.11, "valence_top_at": "Γ", "conduction_bottom_at": "zone-boundary point k = (0, 0, 0.5)", "valence_spin_splitting_meV": 0, "valence_spin_splitting_coefficient_α_eV_Å": 0, "conduction_spin_splitting_meV": 0, "conduction_spin_splitting_coefficient_α_eV_Å": 0}, "structure": {"cell": {"a": 8.224, "b": 4.146, "c": 10.254, "beta": 106.16}, "sites": [["Na", "2e", 0.2415, 0.25, 0.288], ["Ag", "2e", 0.08, 0.25, 0.5945], ["Zr", "2e", 0.6917, 0.25, 0.1762], ["Te", "2e", 0.0764, 0.25, 0.8614], ["Te", "2e", 0.5735, 0.25, 0.868], ["Te", "2e", 0.7126, 0.25, 0.4582]], "relaxed_in": "r²SCAN+rVV10", "starting_structure": "a calculated one, made by putting other elements into a structure from the Materials Project or the Crystallography Open Database and relaxing it with the learned potential PET-OMat"}, "ground_state": {"method": "r²SCAN+rVV10", "program": "dft", "energy_above_hull_meV_per_atom": 0, "magnetic_order": "none"}, "notes_on_the_results": {"notes": ["In so narrow a gap the coupling may have inverted the bands, which this calculation doesn't check.", "Without the coupling, neither edge is a threefold level that lies clear of the other bands, so no split-off energy is given."]}, "run_times": {"this_property": ["r²SCAN single point, 2 runs (12 atoms): 11 s (30 k-points) and 27 s (120 k-points) on 4 vCPUs (Intel Xeon).", "r²SCAN single point with band energies (12 atoms, 72 k-points, bands at 137 k-points): 21 s on 16 vCPUs (Intel Xeon).", "r²SCAN single point with band energies, 3 runs (12 atoms, 72 k-points): from 22 s (bands at 11 k-points) to 38 s (bands at 22 k-points) on 4 vCPUs (Intel Xeon), summing to 96 s.", "r²SCAN+SOC single point with band energies (12 atoms, 48 k-points, with a search for the band edges over many further k-points): 19 s on 16 vCPUs (Intel Xeon).", "Together these used 20 vCPU-minutes."]}}